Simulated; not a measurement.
{"formula": "MnNi2Pd8", "space_group": "C2/m", "property": "magnetic moments under pressure", "method": {"name": "r²SCAN, from cells of slightly less and more volume with the shape and atoms relaxed, at 0 K", "program": "dft", "known_error": "In our tests of r²SCAN on three strongly magnetic metals, the net moment's fall with pressure was within 12% of the measured one in two of them, but three times too small in YFe₂, and in 29 crystals whose d ln m/d ln V was 1 or more, another meta-GGA found no magnetic order in half, and typically differed by a factor of two in the rest."}, "notes": ["The remaining notes are on the crystal's structure and ground state.", "r²SCAN can give a metal moments that are too large, or that the real one lacks, and can choose the wrong order."], "caution": "Some of these results are doubtful; see the notes after them.", "values": {"log_moment_slope_with_log_volume": 0.16, "hydrostatic_bulk_modulus_GPa": 168}, "structure": {"cell": {"a": 13.784, "b": 3.898, "c": 6.111, "beta": 106.65}, "sites": [["Mn", "2a", 0, 0, 0], ["Ni", "4i", 0.2735, 0, 0.3617], ["Pd", "4i", 0.0979, 0, 0.4606], ["Pd", "4i", 0.1817, 0, 0.9206], ["Pd", "4i", 0.3567, 0, 0.8009], ["Pd", "4i", 0.4543, 0, 0.2705]], "relaxed_in": "r²SCAN", "starting_structure": "a calculated one from the Alexandria database"}, "ground_state": {"method": "r²SCAN", "program": "dft", "energy_above_hull_meV_per_atom": 26, "magnetic_order": "ferromagnetic"}, "notes_on_the_results": {"notes": ["With 2% less and more volume (steps of 0.02 in ln V), and the shape and atoms relaxed, in the same magnetic order, the pressure changes by +3.55 and −3.19 GPa, which is a bulk modulus of 168 GPa. Each 1% of volume changes a by 0.32%, b by 0.35% and c by 0.33%, and the angles too.", "The integral of the spin density's size, which is 0.85 μB per atom, changes by −0.35% when squeezed and by +0.31% when stretched, so d ln m/d ln V is 0.16. The net moment changes by −0.034 and +0.031 μB per formula unit.", "Its elastic constants didn't settle whether the structure is mechanically stable, and these results are for it with its symmetry kept."]}, "run_times": {"this_property": ["r²SCAN relaxation in a fixed cell, 9 runs (11 atoms, 600 k-points, spin-polarised): from 50 s (1 step) to 3.7 min (3 steps) on 16 vCPUs, summing to 16 min."]}}